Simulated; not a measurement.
{"series": "Knocking atoms off Si(111), with one H on each top Si atom, then modified (added HF: 6 in the cell, or 5.2 per nm²), along the normal", "what_changes": "the kicked atoms", "about": "These values are gathered from the members' own records, and the series may have further members that aren't given here. A pair of members is compared in the methods that have both. The methods disagree on it if two put it in opposite orders, each by more than any stated margin, and it's otherwise too close to tell if one is within that margin. Signs are counted likewise. A percentage is null where the mean size is within the margin. Agreement between methods doesn't show that they're right.", "quantities": [{"quantity": "the least kick that takes it off, in eV", "methods_and_checks": ["Molecular dynamics in r²SCAN in VASP, on few k-points, with each threshold found to within 3%. Where surfaces are compared, each has one site, chosen for its few bonds to the host, and beside a foreign atom if any is. It needn't be the easiest site. A group's atoms all get the same velocity, and the threshold for a recoil of just one of them could be quite different. A sample was searched again in other functionals. Three thresholds in r²SCAN were checked against electron-beam damage. A threshold's largest part is the energy to free an atom, which was checked by 24 elements' cohesive energies, without zero-point or spin–orbit terms. In r²SCAN those are a mean of 0.36 eV (6%) off, and the differences between elements 0.51 eV (25%), of which 94% have the right sign. The three thresholds meet the marks that were set beforehand, but those differences miss theirs, of 20%, so a comparison between elemental solids is rough."], "members": [{"member": "F from atom 67, with 1 bond to Si", "r²SCAN": 8.51}, {"member": "H from atom 71, with 1 bond to Si", "r²SCAN": 4.06}, {"member": "SiF₃ from atom 58, with 1 bond to Si", "note": "SiF₃(SiH₂) leaves. After a weaker kick it comes back while moving fast sideways, and might then bounce off.", "r²SCAN": 6.02}]}, {"quantity": "the frozen removal energy, in eV", "methods_and_checks": ["In VASP, on few k-points. The energy to take the kicked atoms far away with every atom frozen, theirs and the slab's, as single points on the r²SCAN structure. The slab and the free atoms are each neutral, and each the lowest that a few starting spins led to. The other methods start from r²SCAN's electronic states, and only rVV10 has long-range dispersion. Nothing relaxes, so it's more than a desorption energy. It can't be measured."], "members": [{"member": "F from atom 67, with 1 bond to Si", "r²SCAN": 6.77, "r²SCAN+rVV10": 6.8, "PBEsol": 7.08, "RPBE": 6.45, "HSE06": 6.63}, {"member": "H from atom 71, with 1 bond to Si", "r²SCAN": 3.71, "r²SCAN+rVV10": 3.72, "PBEsol": 3.75, "RPBE": 3.58, "HSE06": 3.7}, {"member": "SiF₃ from atom 58, with 1 bond to Si", "r²SCAN": 3.37, "r²SCAN+rVV10": 3.54, "PBEsol": 3.48, "RPBE": 3.0, "HSE06": 3.35}], "agreement": {"margin": 0.1, "all methods": {"on_each_member's_sign": {"agree": 3, "disagree": 0}, "on_each_pair's_order": {"agree": 3, "disagree": 0}}, "r²SCAN+rVV10 against r²SCAN": {"on_each_member's_sign": {"agree": 3, "disagree": 0}, "on_each_pair's_order": {"agree": 3, "disagree": 0}, "mean_difference": 0.07, "mean_absolute_difference_as_percent_of_the_mean_size": 1.5, "mean_absolute_difference_in_changes_between_members_as_percent_of_their_mean_size": 4.7}, "PBEsol against r²SCAN": {"on_each_member's_sign": {"agree": 3, "disagree": 0}, "on_each_pair's_order": {"agree": 3, "disagree": 0}, "mean_difference": 0.153, "mean_absolute_difference_as_percent_of_the_mean_size": 3.3, "mean_absolute_difference_in_changes_between_members_as_percent_of_their_mean_size": 7.9}, "RPBE against r²SCAN": {"on_each_member's_sign": {"agree": 3, "disagree": 0}, "on_each_pair's_order": {"agree": 3, "disagree": 0}, "mean_difference": -0.273, "mean_absolute_difference_as_percent_of_the_mean_size": 5.9, "mean_absolute_difference_in_changes_between_members_as_percent_of_their_mean_size": 7.1}, "HSE06 against r²SCAN": {"on_each_member's_sign": {"agree": 3, "disagree": 0}, "on_each_pair's_order": {"agree": 3, "disagree": 0}, "mean_difference": -0.0567, "mean_absolute_difference_as_percent_of_the_mean_size": 1.2, "mean_absolute_difference_in_changes_between_members_as_percent_of_their_mean_size": 3.8}}}]}